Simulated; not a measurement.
{"series": "The resistance of grain boundaries in Hf (hcp): symmetric tilt about [0001]", "what_changes": "the tilt angle, which is 0° on (11-20). A member keeps its usual name, which may be another description of the same boundary.", "about": "These values are gathered from the members' own records, and the series may have further members that aren't given here. A pair of members is compared in the methods that have both. The methods disagree on it if two put it in opposite orders, each by more than any stated margin, and it's otherwise too close to tell if one is within that margin. Signs are counted likewise. A percentage is null where the mean size is within the margin. Agreement between methods doesn't show that they're right.", "quantities": [{"quantity": "the specific resistance at 300 K, in fΩ m²", "methods_and_checks": ["Landauer transmission from plane-wave DFT, in r²SCAN, PBEsol, LAK (the meta-GGA of Lebeda, Aschebrock and Kümmel) and PBEsol+SOC (with spin–orbit coupling), across one flat, ordered boundary that r²SCAN relaxed from potentials' proposals. The resistance leaves out the perfect crystals' ballistic one. This method missed its lab check. As a share of what measured polycrystals show for each boundary crossed, which is itself uncertain by up to twofold, the median resistance of clean coincidence boundaries was about 90% in Al, 20% in Cu and 20% in Ni. Against less certain measurements it was about 50% in Au and 80% in Mo. Aluminium's coherent twin resisted 9 times as much as in its one measurement, in each of two programs. Earlier studies by this method missed too, as real boundaries in bulk metals resisted more than the calculated ones."], "members": [{"member": "Σ19 (32-50)[0001] symmetric tilt boundary, at 13.2°", "note": "The bicrystal in which it was searched was distorted even in its grains' middles, so thicker grains may have another form.", "r²SCAN": 1.58, "PBEsol": 1.54, "LAK": 1.67, "PBEsol+SOC": 1.71}, {"member": "Σ7 (21-30)[0001] symmetric tilt boundary, at 21.8°", "r²SCAN": 3.13, "PBEsol": 2.67, "LAK": 3.76, "PBEsol+SOC": 2.79}, {"member": "Σ13 (31-40)[0001] symmetric tilt boundary, at 32.2°", "note": "The bicrystal in which it was searched was distorted even in its grains' middles, so thicker grains may have another form.", "r²SCAN": 4.19, "PBEsol": 3.26, "LAK": 5.55, "PBEsol+SOC": 3.36}, {"member": "Σ7 (41-50)[0001] symmetric tilt boundary, at 38.2°", "note": "Its disturbed atoms lie in separate layers, or spread over more than 9 Å, so it may include a fault beside the named boundary, and its values are those of the whole. Few or none of the search's random starts led straight to this form, so a lower one may well exist. The bicrystal in which it was searched was distorted even in its grains' middles, so thicker grains may have another form. Most of that bicrystal's atoms fit neither grain, so this is a wide layer, whose form may depend on the cell.", "r²SCAN": 3.74, "PBEsol": 2.98, "LAK": 4.7, "PBEsol+SOC": 3.04}], "agreement": {"margin": 0.02, "all methods": {"on_each_member's_sign": {"agree": 4, "disagree": 0}, "on_each_pair's_order": {"agree": 6, "disagree": 0}}, "PBEsol against r²SCAN": {"on_each_member's_sign": {"agree": 4, "disagree": 0}, "on_each_pair's_order": {"agree": 6, "disagree": 0}, "mean_difference": -0.548, "mean_absolute_difference_as_percent_of_the_mean_size": 17.3, "mean_absolute_difference_in_changes_between_members_as_percent_of_their_mean_size": 35.2}, "LAK against r²SCAN": {"on_each_member's_sign": {"agree": 4, "disagree": 0}, "on_each_pair's_order": {"agree": 6, "disagree": 0}, "mean_difference": 0.76, "mean_absolute_difference_as_percent_of_the_mean_size": 24.1, "mean_absolute_difference_in_changes_between_members_as_percent_of_their_mean_size": 49.1}, "PBEsol+SOC against r²SCAN": {"on_each_member's_sign": {"agree": 4, "disagree": 0}, "on_each_pair's_order": {"agree": 6, "disagree": 0}, "mean_difference": -0.435, "mean_absolute_difference_as_percent_of_the_mean_size": 15.8, "mean_absolute_difference_in_changes_between_members_as_percent_of_their_mean_size": 38.4}}}]}